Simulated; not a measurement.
{"series": "Loss of Me from MMe3(OH) as a radical, in the gas", "what_changes": "the central atom, M", "about": "These values are gathered from the members' own records, and the series may have further members that aren't given here. A pair of members is compared in the methods that have both. The methods disagree on it if two put it in opposite orders, each by more than any stated margin, and it's otherwise too close to tell if one is within that margin. Signs are counted likewise. A percentage is null where the mean size is within the margin. Agreement between methods doesn't show that they're right.", "quantities": [{"quantity": "the reaction's enthalpy at 298 K, in kJ/mol", "methods_and_checks": ["Single points, in Gaussian bases, on PBE0-D3(BJ) structures, with shared vibrational and spin–orbit terms. CCSD(T) is in a triple-zeta basis, with MP2's correction to quadruple zeta. A member may never have been made. The check that follows covers only the members that are marked as within it. On 36 measured main-group bond enthalpies (nearly all to H, halogens or alkyls, and none of them to Ga or In), ωB97M-V is off by a mean of 10 kJ/mol (3.1%), and passes the marks that were set beforehand."], "members": [{"member": "SiMe3(OH)", "note": "It's within the check.", "ωB97M-V": 398.7, "PBE0-D3(BJ)": 376.0, "r²SCAN-D4": 360.0, "ωB97M(2)": 396.6, "CCSD(T)": 388.7}, {"member": "GeMe3(OH)", "note": "It's within the check.", "ωB97M-V": 333.6, "PBE0-D3(BJ)": 325.0, "r²SCAN-D4": 306.9, "ωB97M(2)": 341.0, "CCSD(T)": 338.4}, {"member": "SnMe3(OH)", "note": "It's within the check.", "ωB97M-V": 288.6, "PBE0-D3(BJ)": 278.5, "r²SCAN-D4": 258.2, "ωB97M(2)": 293.3, "CCSD(T)": 290.1}], "agreement": {"margin": 4.0, "all methods": {"on_each_member's_sign": {"agree": 3, "disagree": 0}, "on_each_pair's_order": {"agree": 3, "disagree": 0}}, "PBE0-D3(BJ) against ωB97M-V": {"on_each_member's_sign": {"agree": 3, "disagree": 0}, "on_each_pair's_order": {"agree": 3, "disagree": 0}, "mean_difference": -13.8, "mean_absolute_difference_as_percent_of_the_mean_size": 4.1, "mean_absolute_difference_in_changes_between_members_as_percent_of_their_mean_size": 12.8}, "r²SCAN-D4 against ωB97M-V": {"on_each_member's_sign": {"agree": 3, "disagree": 0}, "on_each_pair's_order": {"agree": 3, "disagree": 0}, "mean_difference": -31.9, "mean_absolute_difference_as_percent_of_the_mean_size": 9.4, "mean_absolute_difference_in_changes_between_members_as_percent_of_their_mean_size": 10.9}, "ωB97M(2) against ωB97M-V": {"on_each_member's_sign": {"agree": 3, "disagree": 0}, "on_each_pair's_order": {"agree": 3, "disagree": 0}, "mean_difference": 3.33, "mean_absolute_difference_as_percent_of_the_mean_size": 1.4, "mean_absolute_difference_in_changes_between_members_as_percent_of_their_mean_size": 8.6}, "CCSD(T) against ωB97M-V": {"on_each_member's_sign": {"agree": 3, "disagree": 0}, "on_each_pair's_order": {"agree": 3, "disagree": 0}, "mean_difference": -1.23, "mean_absolute_difference_as_percent_of_the_mean_size": 1.6, "mean_absolute_difference_in_changes_between_members_as_percent_of_their_mean_size": 13.4}}}, {"quantity": "the length of the bond that breaks, in Å", "methods_and_checks": ["Relaxed in PBE0-D3(BJ), in the DFT code. On 33 measured gas-phase bond lengths, PBE0-D3(BJ) is off by a mean of 0.009 Å (0.5%), and passes the marks that were set beforehand."], "members": [{"member": "SiMe3(OH)", "PBE0-D3(BJ)": 1.87}, {"member": "GeMe3(OH)", "PBE0-D3(BJ)": 1.946}, {"member": "SnMe3(OH)", "PBE0-D3(BJ)": 2.142}]}]}